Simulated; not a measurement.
{"film": "amorphous Ta₃N₅", "guest": "Nb", "charge": "+5", "method": "Plane-wave PAW DFT in our DFT code, at Γ, in fixed periodic cells with one added atom of the guest. Many starts were proposed by a learned potential, and r²SCAN found every structure here, with a cutoff of 330 eV, coarse grids and a held total spin. Energies are single points at those structures, with a free spin and the program's search for lower electronic states, in r²SCAN, r²SCAN+rVV10 and PBEsol at 570 eV, and in HSE06 and DD-PBE0 at 510 eV. (The cutoffs are smooth, and the program's warnings quote their upper ends, 10% higher.) Another method may prefer another site, spin or path than r²SCAN's. DD-PBE0 is PBE0 with 1/ε∞ of exact exchange, here 0.11. A full shell with a wide gap was tested for a magnetic state only in r²SCAN. There is no spin–orbit coupling, and no thermal or zero-point term. A cell's highest filled and lowest empty Kohn–Sham levels are given where they lie at the guest, shifted for its images, which can put them outside the gap.", "cells": "The film is modelled by 5 periodic cells, with no surface, which were chosen from 8 for a low energy and a wide gap. They were quenched from the melt, with springs to keep hot anions from pairing: 3 by the learned potential NEP89, under 1 GPa, at a median of about 40 K/ps and 2 by the learned potential PET-MAD-S 1.6 at a median of about 300 K/ps. The learned potential PET-MAD-S 1.6 then annealed each briefly and kept whichever of 230 or more local disturbances lowered it, and r²SCAN+rVV10 relaxed it to zero stress. This record uses 2 of them.", "check_against_measurements": "This film and charge haven't been checked. In the method's main check, which it missed, singly charged ions' barriers in SiO₂ and As₂Se₃ were about a quarter too low. Six looser comparisons were from 56% too low to 31% too high, and four disputed or doubtful measurements were missed by factors of 2 to 9.", "known_errors": "Cells' barriers scatter by a median 21% of their mean. A missed chain leaves a barrier too high, and a missed site too low. Searched twice as hard from another seed, 11 barriers under 2.8 eV moved by a mean of 7% (37% at worst). Higher ones are usually too high: 11 moved by a mean of 12% (39% at worst), mostly downwards. The RPA, at r²SCAN's structures, differed from 113 full shells' barriers by a mean of 4%, and VASP's r²SCAN from 14 barriers by 1%. In cells four times as large, 9 barriers at charge +1 moved by a mean of 1.4%, and 3 other saddles weren't found again. Real films have rarer and deeper traps, and other defects, than a few small cells do.", "film_alone": {"atoms_in_a_cell": {"N": 70, "Ta": 42}, "density_g_per_cm3": 10.28, "r²SCAN_permittivity_at_Γ_as_a_median_of_three_cells": {"static": 42.15, "optical": 8.98}, "gap_at_Γ_eV": {"r²SCAN": 1.71, "r²SCAN+rVV10": 1.7, "PBEsol": 1.41, "HSE06": 2.33, "DD-PBE0": 2.14}}, "definitions": "A cell's barrier is the highest top on the lowest chain of hops found that takes the guest from its lowest site to a site at least 10 Å away, and counts from the lowest site. The search, in r²SCAN, pulled the guest from the low sites in many directions, ran elastic bands between some of them, converged the saddles that mattered, and relaxed to both sides of each. The other methods were run only at the first site and r²SCAN's one or two highest tops, so they can miss their own highest. It's that atom's own barrier, with no field and no other defect. The charge is the whole cell's, and the barrier has no correction for its images. The film's strain energy is that of its atoms as they stand, with the guest taken away, over the untouched film. Its lasting change compares the last site with the first, each emptied and relaxed. Two of the film's atoms count as bonded up to 0.33 Å over their covalent radii's sum, unless both are Si, Ge, B or P and they share two or more N, O or C neighbours. A bond is listed as broken or made only if their distance also changes by over 0.5 Å, and a metal's contacts with metals, Si or Ge aren't listed.", "this_charge's_mean_energy_over_the_stablest_at_mid-gap_eV": {"r²SCAN": 0.0, "HSE06": 0.0}, "mean_barrier_eV": {"r²SCAN": 5.06, "r²SCAN+rVV10": 5.1, "PBEsol": 4.59, "HSE06": 4.97, "DD-PBE0": 4.96}, "methods_spread_percent_of_r²SCAN's": 10, "methods_agree_on_the_cells'_order": true, "rates": {"about": "log₁₀ of the rate a second of such a move, from each method's mean barrier, with an assumed prefactor of 10¹³ a second, no field, and the film and the charge unchanged. An error of 0.2 eV is 1.5 powers of ten at 400 °C.", "100 °C": {"r²SCAN": -55.3, "r²SCAN+rVV10": -55.9, "PBEsol": -49.0, "HSE06": -54.1, "DD-PBE0": -54.0, "r²SCAN's_slowest_and_fastest_cells": [-59.3, -51.5]}, "400 °C": {"r²SCAN": -24.9, "r²SCAN+rVV10": -25.2, "PBEsol": -21.4, "HSE06": -24.2, "DD-PBE0": -24.1, "r²SCAN's_slowest_and_fastest_cells": [-27.1, -22.8]}}, "by_cell": {"cell 1": {"search": "4 paths that a learned potential proposed, 195 pulls and 12 bands met 154 sites and 19 converged saddles, in 13,224 force calls, of which the last 5,068 gained little or nothing.", "barrier_eV": {"r²SCAN": 4.78, "r²SCAN+rVV10": 4.84, "PBEsol": 4.2, "HSE06": 4.58, "DD-PBE0": 4.7}, "r²SCAN": {"lowest_site": {"film's_bonds_changed": {"broken": {"Ta–N": 1}, "made": {"Ta–N": 1}}, "neighbours_Å": "N 1.83, N 2.16, N 2.27, N 2.29, N 2.41, N 2.58, N 2.71", "guest's_Bader_charge_e": 2.38, "cell's_moment_μB": 0, "film's_strain_energy_eV": 6.55, "atoms_within_3.6_Å_of_the_guest_xyz": "N -0.05 -0.17 1.82; N -2.14 -0.21 -0.21; N -0.75 -2.15 -0.01; N 1.85 1.20 -0.62; N -1.10 2.10 -0.39; N 1.91 -1.72 -0.30; N -0.15 -1.20 -2.43; Ta 0.45 -2.41 1.86; Ta -2.11 -1.23 -2.01; Ta -2.76 1.52 0.59; Ta 3.14 -0.31 -0.64; Ta -2.69 -1.93 1.03"}, "highest_top": {"distance_from_the_lowest_site_Å": 9.0, "film's_bonds_changed_since_then": {"broken": {"Ta–N": 6}, "made": {"Ta–N": 8}}, "neighbours_Å": "N 1.89, N 1.92, N 2.12, N 2.15, N 2.33, N 2.83", "guest's_Bader_charge_e": 2.4, "cell's_moment_μB": 0, "film's_strain_energy_eV": 8.17, "atoms_within_3.6_Å_of_the_guest_xyz": "N -0.46 -0.64 1.72; N -1.28 1.41 -0.26; N 1.52 0.94 -1.13; N 1.06 -1.82 -0.44; N -0.67 -0.55 -2.16; Ta 0.03 1.34 -2.42; N 2.45 -0.26 1.39; Ta 2.78 -0.59 -0.39; N 0.36 2.21 1.92; Ta -1.74 1.42 1.99; Ta 0.69 -2.57 1.48; Ta 0.21 -2.41 -2.23"}, "hops": [{"top_eV": 3.43, "neighbours_at_the_top_Å": "N 1.91, N 1.97, N 2.05, N 2.18, N 2.40, N 2.88", "next_site_eV": 1.25, "neighbours_there_Å": "N 1.92, N 1.98, N 2.01, N 2.08, N 2.24", "guest_moves_Å": 3.8, "film's_largest_move_Å": 1.7, "lesser_sites_passed": 2}, {"top_eV": 2.2, "top_is": "the highest point of a pull or a band, as no saddle converged", "neighbours_at_the_top_Å": "N 1.87, N 1.96, N 2.07, N 2.09, N 2.28, N 2.69", "next_site_eV": 1.11, "neighbours_there_Å": "N 1.90, N 2.03, N 2.11, N 2.12, N 2.26, N 2.27", "guest_moves_Å": 1.5, "film's_largest_move_Å": 1.5}, {"top_eV": 2.85, "top_is": "the highest point of a pull or a band, as no saddle converged", "neighbours_at_the_top_Å": "N 1.90, N 2.00, N 2.02, N 2.07, N 2.40, N 2.85", "next_site_eV": 1.13, "neighbours_there_Å": "N 1.93, N 1.99, N 2.12, N 2.17, N 2.20, N 2.30", "guest_moves_Å": 2.3, "film's_largest_move_Å": 1.8, "lesser_sites_passed": 1}, {"top_eV": 2.12, "top_is": "the highest point of a pull or a band, as no saddle converged", "neighbours_at_the_top_Å": "N 1.89, N 1.90, N 2.01, N 2.45, N 2.48, N 2.48", "next_site_eV": 1.2, "neighbours_there_Å": "N 1.94, N 2.01, N 2.02, N 2.12, N 2.17, N 2.61", "guest_moves_Å": 0.4, "film's_largest_move_Å": 1.2}, {"top_eV": 4.54, "top_is": "the highest point of a pull or a band, as no saddle converged", "neighbours_at_the_top_Å": "N 1.81, N 2.11, N 2.18, N 2.23, N 2.25, N 2.35", "next_site_eV": 1.26, "neighbours_there_Å": "N 1.99, N 2.01, N 2.05, N 2.10, N 2.19, N 2.40", "guest_moves_Å": 3.5, "film's_largest_move_Å": 2.1}, {"top_eV": 4.78, "neighbours_at_the_top_Å": "N 1.89, N 1.92, N 2.12, N 2.15, N 2.33, N 2.83", "next_site_eV": 1.14, "neighbours_there_Å": "N 1.91, N 2.05, N 2.07, N 2.12, N 2.15", "guest_moves_Å": 4.9, "film's_largest_move_Å": 1.2, "lesser_sites_passed": 3}], "film's_bonds_changed_at_the_end": {"broken": {"Ta–N": 5}, "made": {"Ta–N": 8}}, "lasting_change_in_the_film_eV": 0.0}}, "cell 2": {"search": "9 paths that a learned potential proposed, 230 pulls and 16 bands met 228 sites and 38 converged saddles, in 18,504 force calls, of which the last 1,098 gained little or nothing.", "barrier_eV": {"r²SCAN": 5.35, "r²SCAN+rVV10": 5.36, "PBEsol": 4.99, "HSE06": 5.37, "DD-PBE0": 5.22}, "r²SCAN": {"lowest_site": {"film's_bonds_changed": {"broken": {"Ta–N": 32}, "made": {"Ta–N": 35}}, "neighbours_Å": "N 1.92, N 1.93, N 1.96, N 2.05, N 2.51", "guest's_Bader_charge_e": 2.49, "cell's_moment_μB": 0, "film's_strain_energy_eV": 5.49, "atoms_within_3.6_Å_of_the_guest_xyz": "N -0.29 -0.66 -1.78; N 1.53 1.13 -0.36; N 0.88 -1.66 0.56; N -1.72 -0.41 1.05; N -1.30 2.15 0.08; Ta -0.44 -3.07 0.57; Ta 1.36 2.57 -1.61; Ta 1.04 -2.28 -2.24; N 2.66 -1.60 -1.32; Ta -3.05 1.24 0.97; Ta -1.06 0.35 -3.30"}, "highest_top": {"distance_from_the_lowest_site_Å": 2.8, "film's_bonds_changed_since_then": {"broken": {"Ta–N": 26}, "made": {"Ta–N": 20}}, "neighbours_Å": "N 1.90, N 1.97, N 2.06, N 2.13, N 2.48, N 2.70, N 2.90", "guest's_Bader_charge_e": 2.36, "cell's_moment_μB": 0, "film's_strain_energy_eV": 7.16, "atoms_within_3.6_Å_of_the_guest_xyz": "N -0.01 -0.07 -1.90; N 1.85 -0.70 -0.06; N -1.22 0.78 1.47; N 1.05 1.66 0.83; N 0.60 -1.40 1.95; N -0.73 -2.28 -1.25; Ta 2.00 0.17 1.83; N -2.85 0.05 -0.55; Ta 1.13 -1.96 -1.87; Ta -2.05 -1.02 -1.98; Ta -0.46 2.72 1.76; Ta -1.16 -0.46 3.10; Ta 1.28 1.45 -2.79; N 0.12 2.78 -2.06; N 2.43 -0.58 -2.59; Ta -3.26 0.87 1.24"}, "hops": [{"top_eV": 2.45, "neighbours_at_the_top_Å": "N 1.85, N 1.99, N 2.07, N 2.18, N 2.27", "next_site_eV": 0.38, "neighbours_there_Å": "N 1.79, N 2.04, N 2.08, N 2.14, N 2.46, N 2.60", "guest_moves_Å": 0.7, "film's_largest_move_Å": 1.8, "lesser_sites_passed": 3}, {"top_eV": 5.35, "neighbours_at_the_top_Å": "N 1.90, N 1.97, N 2.06, N 2.13, N 2.48, N 2.70, N 2.90", "next_site_eV": 3.0, "neighbours_there_Å": "N 1.99, N 2.05, N 2.08, N 2.12, N 2.24, N 2.33", "guest_moves_Å": 4.6, "film's_largest_move_Å": 1.3, "lesser_sites_passed": 4}, {"top_eV": 3.31, "neighbours_at_the_top_Å": "N 1.97, N 2.07, N 2.12, N 2.16, N 2.18, N 2.63, N 2.74", "next_site_eV": 2.53, "neighbours_there_Å": "N 1.97, N 2.01, N 2.09, N 2.15, N 2.19, N 2.31", "guest_moves_Å": 1.3, "film's_largest_move_Å": 0.7}, {"top_eV": 4.55, "top_is": "the highest point of a pull or a band, as no saddle converged", "neighbours_at_the_top_Å": "N 1.92, N 1.98, N 2.20, N 2.22, N 2.25, N 2.32, N 2.65", "next_site_eV": 1.26, "neighbours_there_Å": "N 1.82, N 1.90, N 2.10, N 2.26, N 2.52, N 2.52", "guest_moves_Å": 3.2, "film's_largest_move_Å": 1.5, "lesser_sites_passed": 1}, {"top_eV": 3.57, "neighbours_at_the_top_Å": "N 1.81, N 1.86, N 2.14, N 2.22, N 2.73", "next_site_eV": 1.59, "neighbours_there_Å": "N 1.78, N 2.10, N 2.10, N 2.34, N 2.37, N 2.85", "guest_moves_Å": 3.2, "film's_largest_move_Å": 1.2, "lesser_sites_passed": 1}, {"top_eV": 2.1, "neighbours_at_the_top_Å": "N 1.87, N 1.99, N 2.09, N 2.23, N 2.92", "next_site_eV": 0.89, "neighbours_there_Å": "N 2.00, N 2.03, N 2.04, N 2.10, N 2.21, N 2.38", "guest_moves_Å": 1.6, "film's_largest_move_Å": 1.1}], "film's_bonds_changed_at_the_end": {"broken": {"Ta–N": 35}, "made": {"Ta–N": 33}}, "lasting_change_in_the_film_eV": -1.28}}}, "doubts": ["Some of these results are doubtful; see the notes after them."], "notes_on_the_results": {"doubts": ["The search in cell 2 was still finding lower chains or sites near its end."]}, "run_times": ["further relaxations at one charge, in r²SCAN at the searches' cutoff, in our DFT code, 2 runs (113 atoms): 77 to 134 s each on one H100.", "a stretch of the search for hops, in r²SCAN at the searches' cutoff, in our DFT code, 4 runs (113 atoms): 359 to 1,260 s each on one H100.", "searches for saddles and their ends with a learned potential, and not DFT, 4 runs (113 atoms): 810 to 907 s each on one shared H100.", "saddles from proposed paths, in r²SCAN at the searches' cutoff, in our DFT code, 2 runs (113 atoms): 179 to 264 s each on one H100.", "bands that could complete a lower chain, in r²SCAN at the searches' cutoff, in our DFT code, 2 runs (113 atoms): 35 to 68 s each on one H100.", "single points in r²SCAN, with the search for lower states, in our DFT code, 7 runs (112 to 113 atoms): 435 to 1,625 s each on 8 vCPUs (AMD EPYC 9755).", "single points in r²SCAN, then r²SCAN+rVV10, then PBEsol, with the search for lower states, in our DFT code, 4 runs (113 atoms): 379 to 522 s each on 8 vCPUs (AMD EPYC 9755).", "single points in HSE06, then DD-PBE0, with the search for lower states, in our DFT code, 4 runs (113 atoms): 21 to 44 s each on one H100.", "relaxations of the film with the guest taken out, in r²SCAN at the searches' cutoff, in our DFT code, 2 runs (112 atoms): 517 to 752 s each on 4 vCPUs (AMD EPYC 9755)."]}